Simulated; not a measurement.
{"formula": "MnPd3O8", "space_group": "R-3m", "property": "dielectric response", "method": {"name": "r²SCAN finite displacements for the vibrations and the Born charges, by forces and Berry phases, and HSE06 perturbation theory for the electronic permittivity, at 0 K, in its magnetic order", "program": "dft", "known_error": "In our tests of this method on magnetic insulators in which HSE06 gave a value, most of them with a U, the electronic permittivity was typically 5% from the measured one (12 crystals, whose mean errors reached 10%), and the static one typically 7% (15, many measured at room temperature, whose mean errors reached 21%)."}, "notes": ["Perturbation theory here doesn't take r²SCAN with spin, so the electronic permittivity is HSE06's, on the same structure.", "The indices and the reflectance, at normal incidence, hold well below the gap and above the vibrations, and the polarisability is by Clausius and Mossotti's relation. A single permittivity is a mean over directions, and the single index and the reflectance follow from the mean electronic permittivity. The principal indices are listed lowest first, and the birefringence is their spread.", "Tensors have x along a and y in the plane of a and b, and a Born tensor is that of the atom at its site's listed position, with a row for each direction of the field. An element's sites are numbered in the structure's order.", "The listed frequencies are harmonic, at Γ and transverse, with each degenerate set given once. Stability away from Γ wasn't calculated.", "The remaining notes are on the crystal's structure and ground state.", "r²SCAN can choose the wrong magnetic order, or give one to a crystal that really has none."], "caution": "The crystal's structure or ground state is in some doubt; see the notes after the results.", "values": {"static_permittivity": 11.9, "electronic_permittivity": 6.99, "ionic_permittivity": 4.9, "refractive_index": 2.64, "principal_refractive_indices": [2.503, 2.711, 2.711], "birefringence": 0.208, "reflectance_below_the_gap": 0.203, "electronic_polarisability_Å3_per_formula_unit": 23.8, "static_permittivity_tensor": [[11.6, 0, 0], [0, 11.6, 0], [0, 0, 12.5]], "electronic_permittivity_tensor": [[7.35, 0, 0], [0, 7.35, 0], [0, 0, 6.27]], "born_charges_e": [{"site": "Mn", "mean": 4.54, "tensor": [[2.57, 0, 0], [0, 2.57, 0], [0, 0, 8.49]]}, {"site": "Pd", "mean": 3.43, "tensor": [[1.56, 0, 0], [0, 6.64, -1.74], [0, -1.54, 2.09]]}, {"site": "O1", "mean": -1.73, "tensor": [[-2.48, 0, 0], [0, -2.48, 0], [0, 0, -0.24]]}, {"site": "O2", "mean": -1.9, "tensor": [[-1.15, -0.88, -0.64], [-0.88, -2.16, 0.37], [-0.72, 0.41, -2.38]]}], "infrared_active_frequencies_cm-1": [171, 282, 293, 298, 420, 484, 488, 499, 524, 588, 600, 609], "permittivity_that_each_adds": [0.02, 0.27, 0.0, 0.44, 0.08, 0.95, 1.53, 0.11, 1.41, 0.01, 0.06, 0.01], "other_optical_frequencies_cm-1": [161, 446, 451, 486, 497, 503, 519, 556, 556, 578], "highest_polar_longitudinal_frequency_cm-1": 662}, "structure": {"cell": {"a": 6.061, "c": 14.107}, "sites": [["Mn", "3a", 0, 0, 0], ["Pd", "9d", 0.5, 0, 0.5], ["O", "6c", 0, 0, 0.2365], ["O", "18h", 0.1422, 0.8578, 0.0836]], "relaxed_in": "r²SCAN", "starting_structure": "a calculated one, made by putting other elements into a structure from the Materials Project or the Crystallography Open Database and relaxing it with the learned potential PET-OMat"}, "ground_state": {"method": "r²SCAN", "program": "dft", "energy_above_hull_meV_per_atom": 45, "magnetic_order": "antiferromagnetic"}, "notes_on_the_results": {"notes": ["Of the 4.90 that the ions add to the mean permittivity, 1.53 comes from the vibration at 488 cm⁻¹ (kinetic energy 82% O and 10% Pd), 1.41 from that at 524 cm⁻¹ (84% O and 16% Pd) and 0.95 from that at 484 cm⁻¹ (79% O and 11% Pd). The lowest vibration that adds 0.1 or more is at 282 cm⁻¹ (90% Pd), and adds 0.27. The polar vibrations' mean frequency, weighted by what each adds and taken over inverse squares, is 440 cm⁻¹.", "The lowest optical vibration's kinetic energy is 82% Pd and 18% O, and the highest one's 83% O and 16% Pd.", "The structure's symmetry forbids piezoelectricity.", "For comparison, the crystal was relaxed again and calculated wholly in PBEsol, with a U of 3.9 eV on Mn. Its volume there is 0.5% larger. Its gap on the k-mesh is then 1.52 eV. That gives a mean electronic permittivity of 8.05 and a static one of 11.8, with the lowest vibration at 159 cm⁻¹. That relaxation, and any run in PBEsol with phonons or Berry phases, count in this record's times, but not in its values.", "The remaining notes are on the crystal's structure and ground state.", "Without a U, the gap in r²SCAN of a compound with moments on an open d shell can be several times too narrow."]}, "run_times": {"this_property": ["r²SCAN finite-difference Γ-point phonons with their ground state (24 atoms, 49 k-points, spin-polarised): 8.1 min on 16 vCPUs (Intel Xeon).", "r²SCAN single point with Berry-phase polarisation, 10 runs (24 atoms, 5×5×5 k-mesh, spin-polarised): 20 s to 1.7 min each on 16 vCPUs (Intel Xeon), summing to 8.8 min.", "HSE06 single point (24 atoms, 25 k-points, spin-polarised): 65 s on 16 vCPUs (Intel Xeon).", "HSE06 DFPT permittivity and Born charges with their ground state (24 atoms, 25 k-points, further k-points of its own for the field's response, spin-polarised): 11 min on 32 vCPUs (Intel Xeon).", "PBEsol+U single point (24 atoms, 32 k-points, spin-polarised): 10 s on 4 vCPUs (AMD EPYC).", "PBEsol+U single point (24 atoms, 196 k-points, spin-polarised): 13 s on 16 vCPUs (AMD EPYC).", "PBEsol+U relaxation (24 atoms, 32 k-points, spin-polarised, 6 steps): 16 s on 16 vCPUs (AMD EPYC).", "PBEsol+U single point with band energies, 3 runs (24 atoms, 196 k-points, spin-polarised): from 11 s (bands at 11 k-points) to 23 s (bands at 40 k-points) on 16 vCPUs, summing to 55 s.", "PBEsol+U DFPT Γ-point phonons, permittivity and Born charges with their ground state (24 atoms, 49 k-points, further k-points of its own for the field's response, spin-polarised): 4.1 min on 16 vCPUs (Intel Xeon).", "Together these used 12 vCPU-hours."]}}